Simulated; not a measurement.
{"formula": "C10H10Cl3MnN2O", "space_group": "P-1", "property": "magnetic ground state among collinear orders", "method": {"name": "r²SCAN+rVV10", "program": "dft", "known_error": "On insulators without a U in our tests, it told rightly whether a magnet has a net moment or is an antiferromagnet in 124 of 135, missed measured ordered moments by 0.4 μB on average, and gave an order to 9 of 22 that really have none. Its competing phases and elements may have used any of our builds. Put on one zero, their energies agreed within 0.13 meV per atom in nine of ten, but about one magnetic run in fifty ended in another state."}, "notes": ["The moments are spins alone, and a site's is that within a sphere whose radius is about 0.4 of its atom's shortest bond.", "A label such as Cl2 counts that element's sites, in the structure's order.", "Without a U, the gap in r²SCAN+rVV10 of a compound with moments on an open d shell can be several times too narrow."], "caution": "Some of these results are doubtful; see the notes after them.", "values": {"magnetic_order": "antiferromagnetic", "kind_of_order_is_decided_in_this_method": true, "net_moment_μB_per_formula_unit": 0.0, "site_moments_μB": {"Mn": [3.41, -3.41], "Cl2": [0.06, -0.06]}, "list_of_orders": [{"order": "the ground state's order (spins opposed in all of the Mn–Mn pairs at 5.89 Å, none at 6.20 Å and none at 8.04 Å)", "energy_meV_per_magnetic_atom": -1.1}, {"order": "spins opposed in all of the Mn–Mn pairs at 5.89 Å, all at 6.20 Å and none at 8.04 Å", "energy_meV_per_magnetic_atom": -1.1}, {"order": "spins opposed in all of the Mn–Mn pairs at 5.89 Å, all at 6.20 Å and all at 8.04 Å", "energy_meV_per_magnetic_atom": -1.1}, {"order": "spins opposed in all of the Mn–Mn pairs at 5.89 Å, none at 6.20 Å and all at 8.04 Å", "energy_meV_per_magnetic_atom": -1.1}, {"order": "parallel spins", "energy_meV_per_magnetic_atom": 0}]}, "structure": {"cell": {"a": 6.508, "b": 9.802, "c": 10.033, "alpha": 83.36, "beta": 72.58, "gamma": 79.26}, "sites": [["N", "2i", 0.2333, 0.3765, 0.1775], ["N", "2i", 0.2544, 0.2272, 0.408], ["H", "2i", 0.2105, 0.3797, 0.978], ["H", "2i", 0.2251, 0.6341, 0.9274], ["H", "2i", 0.2599, 0.034, 0.514], ["H", "2i", 0.2575, 0.7687, 0.1161], ["H", "2i", 0.2719, 0.6462, 0.3434], ["H", "2i", 0.271, 0.5302, 0.5304], ["H", "2i", 0.2945, 0.1185, 0.729], ["H", "2i", 0.2938, 0.3731, 0.7376], ["H", "2i", 0.3482, 0.9392, 0.9089], ["H", "2i", 0.3332, 0.8403, 0.7996], ["Mn", "2i", 0.2106, 0.1693, 0.2285], ["C", "2i", 0.2246, 0.4434, 0.055], ["C", "2i", 0.2329, 0.5841, 0.0284], ["C", "2i", 0.2518, 0.4473, 0.2802], ["C", "2i", 0.2513, 0.6583, 0.1328], ["C", "2i", 0.2598, 0.3645, 0.4097], ["C", "2i", 0.2671, 0.1424, 0.5204], ["C", "2i", 0.2609, 0.5893, 0.26], ["C", "2i", 0.2726, 0.4198, 0.5277], ["C", "2i", 0.2844, 0.1908, 0.6405], ["C", "2i", 0.285, 0.3314, 0.6444], ["O", "2i", 0.4237, 0.858, 0.8564], ["Cl", "2i", 0.1833, 0.1315, 0.0155], ["Cl", "2i", 0.1929, 0.7522, 0.6694], ["Cl", "2i", 0.2135, 0.9473, 0.3039]], "relaxed_in": "r²SCAN+rVV10", "starting_structure": "a measured one from the Crystallography Open Database"}, "ground_state": {"method": "r²SCAN+rVV10", "program": "dft", "energy_above_hull_meV_per_atom": 205}, "notes_on_the_results": {"notes": ["By their coarse meshes of k-points, the list's energies can be several meV off.", "Its volume ends 5% smaller than in the measured structure from which it began. The calculation leaves out thermal and zero-point expansion.", "Spins are opposed in all of the Mn–Mn pairs at 5.89 Å and in none at 6.20 Å. The spins form (100) layers 2.6 to 3.5 Å apart, two up and two down.", "This is the lowest state found from 16 collinear starts. The list's distances and energies, per Mn, are from rougher runs with fewer k-points, on the structure relaxed from parallel spins. With the full k-points, and relaxed only where that promised a gain, this state lies 1.1 meV per Mn below parallel spins. Relaxing this order promised next to no gain, so its structure is the one to which the parallel start relaxed. The list leaves out further states, from −0.8 up."]}}